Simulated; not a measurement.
{"formula": "Ti3Sn7O20", "space_group": "Cmmm", "property": "elastic stiffness", "method": {"name": "r²SCAN, from the stresses under strains of about 1% with the atoms relaxed, at 0 K", "program": "dft", "known_error": "In our tests of r²SCAN on semiconductors and insulators without moments, the bulk modulus was typically 6% from the measured one (167 crystals), and the shear modulus 4%, mostly too high (57)."}, "notes": ["The constants are the independent ones, in Voigt's notation, with x along a and y in the plane of a and b.", "The first three moduli are a polycrystal's, as Hill's means of Reuss's and Voigt's bounds, and they give the sound speeds and the Debye temperature. The hydrostatic bulk modulus is a single crystal's, in the limit of zero pressure. The minimum conductivity is Cahill's estimate of what vibrations alone would carry in the same solid fully disordered, at high temperature, and isn't the crystal's.", "An elastically stable crystal can still have unstable vibrations.", "The values leave out spin–orbit coupling.", "The remaining notes are on the crystal's structure and ground state.", "The gap in r²SCAN is typically 20 to 30% too narrow, by our tests."], "values": {"bulk_modulus_GPa": 216, "shear_modulus_GPa": 104, "young_modulus_GPa": 268, "poisson_ratio": 0.29, "elastically_stable": true, "elastic_constants_GPa": {"C11": 441, "C12": 12.9, "C13": 157, "C22": 436, "C23": 156, "C33": 443, "C44": 103, "C55": 108, "C66": 43.3}, "density_g_per_cm3": 6.18, "hydrostatic_bulk_modulus_GPa": 212, "bulk_modulus_bounds_GPa": [212, 219], "shear_modulus_bounds_GPa": [90.3, 117], "universal_anisotropy_index": 1.5, "bulk_over_shear_modulus": 2.08, "young_moduli_along_x_y_z_GPa": [381, 376, 335], "linear_compressibilities_along_x_y_z_per_TPa": [1.88, 1.91, 0.91], "longitudinal_sound_speed_km_per_s": 7.57, "transverse_sound_speed_km_per_s": 4.1, "mean_sound_speed_km_per_s": 4.57, "debye_temperature_K": 601, "minimum_lattice_thermal_conductivity_W_per_m_K": 1.7}, "structure": {"cell": {"a": 6.657, "b": 6.662, "c": 15.678}, "sites": [["Ti", "2a", 0, 0, 0], ["Ti", "4l", 0, 0.5, 0.2995], ["Sn", "2c", 0.5, 0, 0.5], ["Sn", "4k", 0, 0, 0.1993], ["Sn", "4k", 0, 0, 0.3975], ["Sn", "4l", 0, 0.5, 0.0995], ["O", "4h", 0.1942, 0, 0.5], ["O", "4i", 0, 0.2972, 0], ["O", "8n", 0, 0.3088, 0.2032], ["O", "8n", 0, 0.3092, 0.3955], ["O", "8o", 0.1912, 0, 0.0959], ["O", "8o", 0.2029, 0, 0.2987]], "relaxed_in": "r²SCAN", "starting_structure": "a calculated one from the Materials Project"}, "ground_state": {"method": "r²SCAN", "program": "dft", "energy_above_hull_meV_per_atom": 30, "magnetic_order": "none"}, "run_times": {"this_property": ["r²SCAN relaxation in a fixed cell for the elastic constants, 6 runs (30 atoms, 50 k-points, 4 steps): 57 s to 3.8 min each on 4 vCPUs, summing to 11 min.", "r²SCAN relaxation in a fixed cell for the elastic constants (30 atoms, 50 k-points, 2 steps): 9 s on 16 vCPUs (AMD EPYC).", "Together these used 46 vCPU-minutes."]}}